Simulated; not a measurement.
{"formula": "Ca3Co(SeO3)4", "space_group": "I4_1/a", "property": "band gap and magnetic moments under pressure", "method": {"name": "r²SCAN+U (U = 2.3 eV on Co), from cells of slightly less and more volume with the shape and atoms relaxed, at 0 K", "program": "dft", "known_error": "In our tests of r²SCAN on nine mostly stiff crystals without moments, the gap's dE/d ln V was on average 1.0 eV from the measured one and its dE/dP 7 meV per GPa, though a soft crystal's error per GPa can be many times that, and those tests say nothing of a magnet's slopes."}, "notes": ["The remaining notes are on the crystal's structure and ground state.", "In our tests on oxides, the gap in r²SCAN with a U missed measured ones by 0.5 eV on average, and was about as often too wide as too narrow.", "r²SCAN+U can choose the wrong magnetic order, or give one to a crystal that really has none."], "caution": "The crystal's structure or ground state is in some doubt; see the notes after the results.", "structure": {"origin_choice": 2, "cell": {"a": 7.589, "c": 22.575}, "sites": [["Ca", "4a", 0, 0.25, 0.125], ["Ca", "8e", 0, 0.25, 0.3009], ["Co", "4b", 0, 0.25, 0.625], ["Se", "16f", 0.1689, 0.0703, 0.4414], ["O", "16f", 0.0825, 0.446, 0.8752], ["O", "16f", 0.0991, 0.0599, 0.6746], ["O", "16f", 0.1283, 0.3948, 0.0306]], "relaxed_in": "r²SCAN+U (U = 2.3 eV on Co)", "starting_structure": "a calculated one from the Materials Project"}, "values": {"gap_slope_with_pressure_meV_per_GPa": -59.2, "gap_slope_with_log_volume_eV": 3.03, "least_direct_gap_slope_with_log_volume_eV": 3.35, "log_moment_slope_with_log_volume": 0.0, "hydrostatic_bulk_modulus_GPa": 51.3}, "ground_state": {"method": "r²SCAN+U", "program": "dft", "energy_above_hull_meV_per_atom": 0, "band_gap_eV": 3.71, "magnetic_order": "ferromagnetic", "kind_of_order_is_decided_in_this_method": false}, "notes_on_the_results": {"notes": ["With 2% less and more volume (steps of 0.02 in ln V), and the shape and atoms relaxed, in the same magnetic order, the pressure changes by +1.06 and −0.99 GPa, which is a bulk modulus of 51.3 GPa. Each 1% of volume changes a by 0.38% and c by 0.25%.", "The r²SCAN+U gap changes by −64 meV when squeezed and by +57 meV when stretched, so dE/d ln V is 3.03 eV and dE/dP is −59.2 meV per GPa.", "The least direct gap changes by −70 meV when squeezed and by +63 meV when stretched, so its dE/d ln V is 3.35 eV and its dE/dP is −65.3 meV per GPa.", "The integral of the spin density's size, which is 0.15 μB per atom, changes by −0.01% when squeezed and by +0.01% when stretched, so d ln m/d ln V is 0.00. The net moment doesn't change.", "The remaining notes are on the crystal's structure and ground state.", "The magnetic order is undecided, since the lowest states are too close to rank with confidence.", "The gap depends on the order: in r²SCAN+U and on the same k-points, another state, with opposed spins and no net moment, has a gap that is 0.06 eV wider."]}, "run_times": {"this_property": ["r²SCAN+U relaxation in a fixed cell, 5 runs (40 atoms, 75 k-points, spin-polarised): from 49 s (1 step) to 2.2 min (6 steps) on 16 vCPUs (AMD EPYC), summing to 7.7 min.", "r²SCAN+U single point with band energies, 3 runs (40 atoms, 75 k-points, bands at 18 k-points, spin-polarised): 53 to 78 s each on 16 vCPUs (AMD EPYC), summing to 3.1 min.", "Together these used 2.9 vCPU-hours."]}}